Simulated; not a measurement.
{"formula": "Y3PdZn", "space_group": "Fmmm", "property": "magnetic ground state among collinear orders", "method": {"name": "r²SCAN", "program": "dft", "known_error": "On metals with no moment on V to Ni or in an f shell in our tests, it told rightly whether a magnet has a net moment or is an antiferromagnet in 4 of 7, gave moments to 7 of 18 that have no magnetic order, and made weak magnets' moments several times too large. Its competing phases and elements may have used any of our builds. Put on one zero, their energies agreed within 0.13 meV per atom in nine of ten, but about one magnetic run in fifty ended in another state."}, "notes": ["This is the lowest state found from eight collinear starts."], "caution": "Some of these results are doubtful; see the notes after them.", "values": {"magnetic_order": "ferromagnetic", "kind_of_order_is_decided_in_this_method": false, "net_moment_μB_per_formula_unit": 0.15, "magnetisation_T": 0.014, "spin_polarisation_at_fermi_level_percent": -1}, "structure": {"cell": {"a": 6.426, "b": 9.254, "c": 16.42}, "sites": [["Y", "8i", 0, 0, 0.1962], ["Y", "16m", 0, 0.1835, 0.401], ["Pd", "8f", 0.25, 0.25, 0.25], ["Zn", "8g", 0.1893, 0, 0]], "relaxed_in": "r²SCAN", "starting_structure": "a calculated one from the Alexandria database"}, "ground_state": {"method": "r²SCAN", "program": "dft", "energy_above_hull_meV_per_atom": 78}, "notes_on_the_results": {"notes": ["Its moments are too faint for the states to be ranked, so the kind of order isn't decided.", "The polarisation is averaged over about 0.1 eV, and is negative since it favours the minority spin.", "The moment lies between the atoms. DFT often gives a metal weak moments that the real one lacks, so this one's may not be real."]}}